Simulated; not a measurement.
{"formula": "NaPb2MnBr8", "space_group": "P2/m", "property": "Bader charges", "method": {"name": "r²SCAN+U+rVV10 (U = 1.7 eV on Mn), with Bader's analysis of the density", "program": "our DFT code", "known_error": "In our tests on over 100 crystals, our DFT code's and VASP's mean charges of an element differed by 0.01 e in the median, and by about 0.3 e at most, in perchlorates, where our DFT code's match a calculation with all the electrons."}, "notes": ["A Bader charge is not an oxidation state: in a salt it's usually smaller, and in an alloy it also counts how the atoms share the space.", "Our own script averages the atoms' charges, and gives any maximum of the density on a bond between two like atoms of a non-metal or metalloid to those atoms.", "Electrons between the atoms, as in an electride, count as an atom's unless the density has a maximum there.", "The values leave out spin–orbit coupling.", "The remaining notes are on the crystal's structure and ground state.", "r²SCAN+U+rVV10 can choose the wrong magnetic order, or give one to a crystal that really has none."], "caution": "The crystal's structure or ground state is in some doubt; see the notes after the results.", "values": {"mean_charges_e": {"Na": 0.88, "Pb": 1.23, "Mn": 1.4, "Br": -0.59}, "mean_basin_volumes_Å3": {"Na": 9.7, "Pb": 24.1, "Mn": 11.7, "Br": 38.3}}, "structure": {"cell": {"a": 6.479, "b": 8.562, "c": 6.829, "beta": 91.44}, "sites": [["Na", "1a", 0, 0, 0], ["Pb", "2l", 0.5, 0.2544, 0.5], ["Mn", "1b", 0, 0.5, 0], ["Br", "2m", 0.2537, 0, 0.6573], ["Br", "2n", 0.2284, 0.5, 0.6786], ["Br", "4o", 0.2323, 0.2749, 0.1442]], "relaxed_in": "r²SCAN+U+rVV10 (U = 1.7 eV on Mn)", "starting_structure": "a calculated one from the Alexandria database"}, "ground_state": {"method": "r²SCAN+U+rVV10", "program": "our DFT code", "energy_above_hull_meV_per_atom": 76, "magnetic_order": "ferromagnetic", "kind_of_order_is_decided_in_this_method": false}, "notes_on_the_results": {"notes": ["The remaining notes are on the crystal's structure and ground state.", "The magnetic order is undecided, since the lowest states are too close to rank with confidence.", "The ground state's Fermi level lies about 0.5 eV below a gap of about 2.9 eV, with 1 hole between them for every 12 atoms.", "The crystal comes out as a metal with its U, which suits insulators: a U favours moments, and an order of charges or orbitals that would open a gap can be missed."]}, "run_times": {"this_property": ["Our DFT code, r²SCAN+U+rVV10 single point with Bader charges (12 atoms, 240 k-points, spin-polarised): 49 s on 16 vCPUs (AMD EPYC)."]}}